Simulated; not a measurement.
{"film": "amorphous In–Ga–Zn oxide (In:Ga:Zn = 3:1:2)", "defect": "one or two trapped holes", "method": "Plane-wave PAW DFT in our DFT code, at the one k-point (¼, ¼, ¼) and at the film's own fixed lattice. r²SCAN found the structures, with the middle of a smooth cutoff at 330 eV in the searches and then at 540 eV. HSE06, DD-PBE0 and HISS are single points at those structures, at 510 eV. DD-PBE0 has 1/ε∞ = 0.26 of exact exchange, by the film's calculated ε∞, and HISS is a double range-separated hybrid. An even number of electrons was relaxed without spin, and then tested for a lower magnetic state in r²SCAN, but not in the hybrids. \"HSE06, relaxed\" is no single point, but has each structure converged again in HSE06. At each charge DFT relaxed starting structures about the site. Where a first round of those gave a form of the wanted sort, with an even number of electrons, a learned potential proposed more. The lowest form of that sort was taken, which needn't be the lowest in the cell. Where hops were searched, it then settled, step by step, into any lower minimum that it reaches with its charge kept, either over less than 0.2 eV or, if that minimum is no hop away, by a way no higher than its lowest hop. The film wasn't annealed about it. No atom comes or goes, and charge 0 is the perfect film. At +2 two O are bonded, as a peroxide. The first starts lay within about 3.5 Å of the chosen O, and were followed wherever they relaxed to. At +1 one hole is trapped, within 4.2 Å of the chosen O, and may lie on other atoms. A single hole counts as trapped if two atoms have at least 0.45 of its spin in r²SCAN, by Hirshfeld's moments. r²SCAN tends to spread a hole, and to distort the film too little about it. It may find none where a hybrid would, and the hybrids' single points may bind one too weakly. That, or a missed form, would make the correlation energy U too low. So a hole was also relaxed in HSE06 directly, with the metals pushed back from one O near the defect, and the spin set there. It began from r²SCAN's lowest minimum, or from the form with no hole, and r²SCAN's starts may include its result. In \"HSE06, relaxed\", levels and comparisons between sites take the lower of the two forms, unless that hole went over 4.2 Å away. Where it's over 0.1 eV the lower, those comparisons leave out the other methods' values that involve this charge, as a film's means always do. They leave out those values in every method where HSE06's hole didn't stay at the defect, and r²SCAN's lies over 0.2 eV above one that spread or went elsewhere. A formation energy has the Fermi level at the same method's conduction edge and has Kumagai and Oba's correction for a charge's images. A level (q/q′) is the Fermi level at which those charges' lowest forms tie. Unless they say otherwise, levels are counted from the same method's conduction edge in the perfect cell, with its atoms at rest, so a positive one is in the band. The valence edge is that cell's highest filled level, and a level under it means that the holes would rather be in the band. Two charges' forms may lie at different places, and what is calculated from both then includes the energy of that move. A site that has no such form, as one that traps nothing, has no value. Two sites that lead to one form count once. Each quantity is over the sites that have it in all the methods shown, if there are at least four, and a method that lacks over a fifth of its sites isn't shown. Any groups are by the metals about the defect's anion, or for a level or a filling about the O that was taken out.", "film's_making": "The film is modelled by 7 cubic, periodic and stoichiometric cells of 168 atoms, with no surface and no hydrogen of their own. A learned potential cooled each from a melt, at 10 K/ps from 1,900 to 700 K, at no pressure. 1 more of this film's cells was dropped for beginning to crystallise. r²SCAN relaxed the cells to zero pressure, though a cube keeps a shear stress of about 1 GPa, and aged them: it put a vacancy (neutral, and +2) or a proton at each O, or a hydride beside each metal atom, relaxed, undid that and relaxed again, and kept any form that was over 0.04 eV lower with no O–O or metal–metal bond. A wider search can still find lower ones. A sputtered or ALD film isn't made so, and its structure may differ.", "known_errors": {"levels": "At 30 sites of ten such defects in three compositions, r²SCAN's search was repeated with up to twice the starts and other random shakes. Of their 55 forms, 51 kept their energy within 0.05 eV. The other four differed by 0.3 to 0.5 eV (20 to 35% of r²SCAN's mean gap), two each way, so a search can miss a lower form. In cells four times as large, relaxed again in r²SCAN at the lower cutoff and with no new search, 55 formation energies moved by 0.13 eV, and 39 levels by 0.12 (root mean squares; both about 9% of that gap). Those of charged added O, of two holes and of two trapped electrons moved by up to 0.5. One lone hole spread further there. At the same structures, 16 r²SCAN levels differed in VASP by 0.04 eV, and 47 formation energies by 0.08 (root mean squares; 3 and 6% of that gap). From each method's conduction edge, 27 two-electron levels of added O, and of N, F or Cl in an O's place, lay on average 0.60 eV higher in r²SCAN than in the RPA with G₀W₀'s edge, and 0.42 higher in HSE06 (20 and 14% of G₀W₀'s gap). DD-PBE0's and HISS's differed from the RPA's by 2 and 4% of it (root mean squares)."}, "lab_check": {"levels": "No energy or level of this defect in an amorphous film was compared with a measurement, so those and their trends with composition are unchecked. We found no sound measured energy of a peroxide of In, Ga or Zn. In crystals, the enthalpies of making Li₂O₂, SrO₂ and BaO₂ from their metals' oxides and O₂ were compared with measured ones, at 298 K and with r²SCAN's harmonic modes. HSE06's were too high by 0.29 eV for each added O (a root mean square; 49% of their size), which misses our bar of 0.2 eV, DD-PBE0's by 49%, HISS's by 41% and r²SCAN's by 27%. HSE06's changes between metals were off by 17% of the measured changes, within our bar of 50%. In crystalline β-Ga₂O₃ a spin resonance is put down to a hole that traps itself on one O, though that is disputed. r²SCAN's search found none there, which is a miss. HSE06's direct relaxation was added after that, and so doesn't count, but traps one, with its level 0.14 eV (3% of the gap) over the valence edge. HSE06's gap of amorphous InGaZnO₄ is 21% under measured ones, and DD-PBE0's and HISS's are 8 to 9% over."}, "density_g/cm³": 6.19, "sites": "7 in 7 cells, each an O that was chosen for having the largest share of its cell's highest filled level in r²SCAN", "mean_gap_eV": {"r²SCAN": 1.11, "HSE06": 2.19, "DD-PBE0": 2.98, "HISS": 3.1, "HSE06, relaxed": 2.24}, "sites_with_a_form_from_r²SCAN's_search,_by_charge": {"+2": 7, "+1": 6}, "the level (+2/0) from the conduction edge, in eV": {"sites": 6, "mean": {"r²SCAN": -1.12, "HSE06": -1.26, "DD-PBE0": -1.6, "HISS": -1.69, "HSE06, relaxed": -1.29}, "standard_deviation": {"r²SCAN": 0.16, "HSE06": 0.15, "DD-PBE0": 0.15, "HISS": 0.15, "HSE06, relaxed": 0.15}, "least": {"r²SCAN": -1.25, "HSE06": -1.37, "DD-PBE0": -1.72, "HISS": -1.86, "HSE06, relaxed": -1.42}, "most": {"r²SCAN": -0.8, "HSE06": -0.98, "DD-PBE0": -1.32, "HISS": -1.45, "HSE06, relaxed": -0.99}}, "the level (+2/+1) from the conduction edge, in eV": {"sites": 6, "mean": {"HSE06, relaxed": -1.06}, "standard_deviation": {"HSE06, relaxed": 0.35}, "least": {"HSE06, relaxed": -1.36}, "most": {"HSE06, relaxed": -0.38}}, "the level (+1/0) from the conduction edge, in eV": {"sites": 7, "mean": {"HSE06, relaxed": -1.61}, "standard_deviation": {"HSE06, relaxed": 0.23}, "least": {"HSE06, relaxed": -2.08}, "most": {"HSE06, relaxed": -1.38}}, "the level (+2/0) over the valence edge, in eV": {"sites": 6, "mean": {"r²SCAN": -0.03, "HSE06": 0.91, "DD-PBE0": 1.36, "HISS": 1.38, "HSE06, relaxed": 0.92}, "standard_deviation": {"r²SCAN": 0.11, "HSE06": 0.11, "DD-PBE0": 0.11, "HISS": 0.13, "HSE06, relaxed": 0.11}, "least": {"r²SCAN": -0.11, "HSE06": 0.78, "DD-PBE0": 1.22, "HISS": 1.19, "HSE06, relaxed": 0.8}, "most": {"r²SCAN": 0.18, "HSE06": 1.1, "DD-PBE0": 1.54, "HISS": 1.53, "HSE06, relaxed": 1.14}}, "the level (+2/+1) over the valence edge, in eV": {"sites": 6, "mean": {"HSE06, relaxed": 1.16}, "standard_deviation": {"HSE06, relaxed": 0.31}, "least": {"HSE06, relaxed": 0.89}, "most": {"HSE06, relaxed": 1.75}}, "the level (+1/0) over the valence edge, in eV": {"sites": 7, "mean": {"HSE06, relaxed": 0.63}, "standard_deviation": {"HSE06, relaxed": 0.18}, "least": {"HSE06, relaxed": 0.3}, "most": {"HSE06, relaxed": 0.88}}, "the correlation energy U, which is the second electron's level less the first's, in eV": {"sites": 6, "mean": {"HSE06, relaxed": -0.48}, "standard_deviation": {"HSE06, relaxed": 0.41}, "least": {"HSE06, relaxed": -1.24}, "most": {"HSE06, relaxed": -0.01}}, "the formation energy at charge +2, in eV": {"sites": 6, "mean": {"r²SCAN": 2.24, "HSE06": 2.51, "DD-PBE0": 3.2, "HISS": 3.39, "HSE06, relaxed": 2.59}, "standard_deviation": {"r²SCAN": 0.33, "HSE06": 0.3, "DD-PBE0": 0.3, "HISS": 0.29, "HSE06, relaxed": 0.31}, "least": {"r²SCAN": 1.61, "HSE06": 1.95, "DD-PBE0": 2.65, "HISS": 2.9, "HSE06, relaxed": 1.99}, "most": {"r²SCAN": 2.5, "HSE06": 2.74, "DD-PBE0": 3.43, "HISS": 3.71, "HSE06, relaxed": 2.84}}, "the formation energy at charge +1, in eV": {"sites": 7, "mean": {"HSE06, relaxed": 1.61}, "standard_deviation": {"HSE06, relaxed": 0.23}, "least": {"HSE06, relaxed": 1.38}, "most": {"HSE06, relaxed": 2.08}}}